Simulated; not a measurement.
{"formula": "SrBi2Sb", "space_group": "P4/mmm", "property": "relaxed structure and formation energy", "method": {"name": "r²SCAN+rVV10", "program": "dft"}, "notes": ["A learned potential took the relaxation's first steps, and DFT finished it. No distortion of lower symmetry was looked for, except any that an order of spins or orbitals brings, so the crystal may be unstable against one.", "The values with spin–orbit coupling rest on a further run, with no atom moved. All the others leave it out.", "The hull is built from a list of measured and predicted phases of these elements, in the same method. Most of those were relaxed by a learned potential and then loosely by DFT, which in a few left the potential's cell as it was.", "Without spin–orbit coupling, which lowers free atoms of Tl, Pb, Bi and Po, the cohesive energy is too high.", "The states at the Fermi level are averaged over about 0.1 eV.", "Our list of phases has no other structure of this formula, so none was compared."], "structure": {"cell": {"a": 4.876, "c": 5.161}, "sites": [["Sr", "1a", 0, 0, 0], ["Bi", "2e", 0, 0.5, 0.5], ["Sb", "1c", 0.5, 0.5, 0]], "relaxed_in": "r²SCAN+rVV10", "before_relaxation": {"source": "a calculated one from the Alexandria database", "space_group": "P4/mmm", "cell": {"a": 4.95, "c": 5.163}, "sites": [["Sr", "1a", 0, 0, 0], ["Bi", "2e", 0, 0.5, 0.5], ["Sb", "1c", 0.5, 0.5, 0]]}}, "values": {"formation_energy_eV_per_atom": -0.497, "energy_above_hull_meV_per_atom": 89, "cohesive_energy_eV_per_atom": 2.96, "band_gap_eV": 0.0, "states_at_fermi_level_per_eV_per_atom": 0.46, "unenhanced_sommerfeld_coefficient_mJ_per_K2_per_mol_of_atoms": 1.09, "density_g_per_cm3": 8.49, "volume_Å3_per_atom": 30.68, "magnetic_order": "none", "formation_energy_with_spin_orbit_eV_per_atom": -0.501, "band_gap_with_spin_orbit_eV": 0.0, "states_at_fermi_level_with_spin_orbit_per_eV_per_atom": 0.5, "dimensions_of_bonding": 3, "is_polar": false, "nearest_neighbours_Å": {"Bi–Bi": 3.45, "Sr–Sb": 3.45}, "neighbours": {"Sr": "4 Sb at 3.45 Å and 8 Bi at 3.55 Å [cuboctahedron]", "Bi": "4 Bi at 3.45 Å, 4 Sr at 3.55 Å and 4 Sb at 3.55 Å", "Sb": "4 Sr at 3.45 Å and 8 Bi at 3.55 Å [cuboctahedron]"}, "lowest_mixture_of_other_formulas": [{"formula": "Sr2Sb3", "space_group": "P2_1/c", "share_of_atoms": 0.417, "formation_energy_eV_per_atom": -0.97, "structure_is_from": "the Materials Project"}, {"formula": "Bi", "share_of_atoms": 0.333}, {"formula": "SrBi2", "space_group": "P2_1/m", "share_of_atoms": 0.25, "formation_energy_eV_per_atom": -0.726, "structure_is_by_analogy": true}], "energy_above_that_mixture_meV_per_atom": 89}, "notes_on_the_results": {"notes": ["The formation energy is relative to fcc Sr (ferromagnetic in r²SCAN+rVV10, unlike the real metal; the moments lower that metal by about 8 meV per Sr atom), rhombohedral Bi and rhombohedral Sb.", "No lower state came from starting with parallel or opposed spins."], "on_the_method": {"known_error": "On compounds with a large volume per atom in our tests, it missed measured formation enthalpies by 0.06 eV per atom and volumes by 1.7% on average. Its competing phases and elements may have used any of our builds. Put on one zero, their energies agreed within 0.13 meV per atom in nine of ten, but about one magnetic run in fifty ended in another state."}}, "run_times": {"relaxation_and_ground_state": ["The learned potential PET-MAD, first guess at the structure, which DFT may not use (4 atoms): 11 s on 4 vCPUs (Intel Xeon).", "r²SCAN+rVV10 single point, 9 runs: from 5 s (4 atoms, 250 k-points, light settings) to 16 s (8 atoms, 128 k-points, spin-polarised, light settings) on 4 vCPUs (AMD EPYC), summing to 85 s.", "r²SCAN+rVV10 relaxation (4 atoms, 288 k-points, 5 steps): 14 s on 4 vCPUs (AMD EPYC).", "r²SCAN+rVV10 relaxation (4 atoms, 1,764 k-points, 5 steps): 14 s on 16 vCPUs (AMD EPYC).", "r²SCAN+rVV10 single point with band energies (4 atoms, 360 k-points, bands at 186 k-points): 11 s on 4 vCPUs (AMD EPYC).", "r²SCAN+rVV10 single point with density of states (4 atoms, 1,296 k-points): 16 s on 4 vCPUs (AMD EPYC).", "r²SCAN+rVV10+SOC single point with density of states (4 atoms, 1,296 k-points): 17 s on 16 vCPUs (AMD EPYC).", "Together these used 17 vCPU-minutes."]}}